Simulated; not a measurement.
{"formula": "Cr4Mn2Ga3C3", "space_group": "C2/c", "property": "plasma frequency and Fermi velocity", "method": {"name": "r²SCAN", "program": "The DFT code and BoltzTraP2 26.3.1", "known_error": "In our tests on 28 metals, its plasma frequencies missed the measured ones by 13% in the median and were mostly too high, most of all in the magnets Fe and FeSn, at 1.7 and 2.6 times the measured."}, "notes": ["BoltzTraP2 interpolated the bands from 523 irreducible k-points. The sums over the Fermi surface are at 300 K, without spin–orbit coupling. The plasma frequency is Drude's, unscreened. All electrons are taken to have one mean free path λ, which isn't calculated. Correlations that make electrons heavier are left out.", "These are the figures of the magnetic order that is given, and can change much with that order.", "The remaining notes are on the crystal's structure and ground state.", "r²SCAN can give a metal moments that are too large, or that the real one lacks, and can choose the wrong order."], "structure": {"cell": {"a": 8.676, "b": 5.04, "c": 12.977, "beta": 102.98}, "sites": [["Cr", "8f", 0.1111, 0.0871, 0.0843], ["Cr", "8f", 0.224, 0.0817, 0.4158], ["Mn", "8f", 0.051, 0.4179, 0.9065], ["Ga", "4e", 0, 0.9284, 0.25], ["Ga", "8f", 0.1725, 0.4117, 0.2503], ["C", "4c", 0.25, 0.25, 0], ["C", "8f", 0.0831, 0.2506, 0.5]], "relaxed_in": "r²SCAN", "starting_structure": "a calculated one from the Open Quantum Materials Database"}, "values": {"plasma_frequency_eV": 1.59, "rms_fermi_velocity_1e5_m_per_s": 1.88, "resistivity_times_mean_free_path_1e-16_ohm_m2": 41.4, "lowest_plasma_frequency_eV": 0.67, "highest_plasma_frequency_eV": 1.92, "resistivity_times_mean_free_path_along_best_axis_1e-16_ohm_m2": 29.6, "resistivity_times_mean_free_path_along_worst_axis_1e-16_ohm_m2": 156}, "ground_state": {"method": "r²SCAN", "program": "dft", "energy_above_hull_meV_per_atom": 0, "magnetic_order": "antiferromagnetic"}, "notes_on_the_results": {"notes": ["The plasma frequency is 1.92 eV at 2° from a, 1.86 along b and 0.67 at 2° from the normal to the ab plane, with a root mean square of 1.59. On their own k-mesh, these sums have 0.31 states per eV and atom at the Fermi level.", "The resistivity times λ is 29.6 × 10⁻¹⁶ Ω m² along b, 31.0 at 3° from a and 156 at 3° from the normal to the ab plane, with a harmonic mean of 41.4."]}, "run_times": {"this_property": ["r²SCAN single point with band energies, 6 runs (24 atoms, 363 k-points, spin-polarised): from 1.9 min (bands at 86 k-points) to 7.1 min (bands at 261 k-points) on 16 vCPUs (Intel Xeon), summing to 30 min.", "BoltzTraP2, band interpolation and Boltzmann transport, 3 runs (24 atoms): from 5 s (20 bands, 86 irreducible k-points) to 7 s (18 bands, 523 irreducible k-points) on 4 vCPUs (AMD EPYC), summing to 17 s.", "Together these used 8.1 vCPU-hours."]}}